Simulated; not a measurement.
{"formula": "Ce2VCdAs2O2", "space_group": "P-4m2", "property": "orbital make-up of the electronic states", "method": {"name": "r²SCAN, with Löwdin's projections of the states", "program": "our DFT code", "known_error": "In our tests on 61 crystals, our DFT code and VASP agreed within 0.05 eV on a centre and 1 point on a share nine times in ten, but another choice of orbitals often changes a share by 10 to 60% of itself, and typically moves a centre by 0.1 eV, or by 0.3 for an early metal's d and 0.7 for a metal's p."}, "notes": ["Our DFT code projects the states on free atoms' orbitals, made orthogonal by Löwdin's method, and our own script averages over energy, so counts and shares are approximate.", "A shell's centre is the mean energy of the middle 80% of its filled states, over all its element's atoms, and its marks are the means around their 10% and 90% points. Its count includes its share of the bonds, so a formally empty shell has one too.", "What a shell has below the lowest energy that is counted, as in the 2s bands of N, O and F, is left out, so its count can be short.", "In our tests against measurement (in arXiv:1505.05245 and arXiv:2007.11150), r²SCAN put the d states of Zn and Cd 1.6 to 3.2 eV too high.", "Energies are from the Fermi level, and states are counted down to −12 eV, or −17 for Cd 4d and As 4s. A shell may have gaps between its marks, so its centre is a mean and needn't be a level. Weight in a distant band can pull a mark far out, and the centre too.", "Densities of states are of both spins, and are converged to about 5%, except beside narrow peaks and in dips. Those at the Fermi level are averaged over about 0.1 eV, so beside a steep edge they take in its tail.", "The rest of the states lies in shells that aren't named, such as most elements' outer s, or in no orbital, as between the atoms. Most metals' empty p shells aren't projected on, so their neighbours' counts and shares take in part of that weight.", "The d shell of Ce is wide enough to take in part of the neighbours' states, so its weight in the filled states and at the Fermi level can be too high.", "These states are calculated without spin–orbit coupling, which would split Ce 4f.", "The remaining notes are on the crystal's structure and ground state.", "r²SCAN leaves the 4f electron of trivalent Ce at the Fermi level, which can make an insulator a metal. A partly filled 4f shell has several states in r²SCAN, and a calculation can end in one that is up to 0.1 eV per atom above the lowest.", "r²SCAN can give a metal moments that are too large, or that the real one lacks, and can choose the wrong order."], "caution": "The crystal's structure or ground state is in some doubt; see the notes after the results.", "values": {"filled_shells": {"Ce 5d": {"electrons_per_atom": 1.4, "centre_eV": -4.65, "lower_mark_eV": -7.2, "upper_mark_eV": -1.7}, "Ce 4f": {"electrons_per_atom": 1.2, "centre_eV": -0.76, "lower_mark_eV": -4.3, "upper_mark_eV": -0.1}, "V 3d": {"electrons_per_atom": 3.9, "centre_eV": -1.48, "lower_mark_eV": -3.8, "upper_mark_eV": -0.3}, "Cd 4d": {"electrons_per_atom": 9.9, "centre_eV": -9.64, "lower_mark_eV": -10.3, "upper_mark_eV": -9.2}, "As 4s": {"electrons_per_atom": 1.7, "centre_eV": -11.37, "lower_mark_eV": -12.0, "upper_mark_eV": -7.5}, "As 4p": {"electrons_per_atom": 4.1, "centre_eV": -3.12, "lower_mark_eV": -5.4, "upper_mark_eV": -1.7}, "O 2p": {"electrons_per_atom": 4.7, "centre_eV": -4.71, "lower_mark_eV": -5.4, "upper_mark_eV": -3.6}}, "states_at_the_fermi_level_per_eV_per_atom": 0.47, "mean_states_per_eV_per_atom_in_ranges_from_the_fermi_level": {"−1.5 to 0 eV": 0.42, "−0.3 to 0 eV": 0.77, "0 to 0.3 eV": 0.32, "0 to 1.5 eV": 1.42}, "shares_at_the_fermi_level_percent": {"Ce 4f": 57, "V 3d": 24, "As 4p": 8, "Ce 5d": 4, "O 2p": 2, "the rest": 4}, "states_at_the_fermi_level_per_eV_per_atom_of_its_element": {"Ce 5d": 0.084, "Ce 4f": 1.08, "V 3d": 0.91, "Cd 4d": 0.007, "As 4s": 0.005, "As 4p": 0.15, "O 2p": 0.029}}, "structure": {"cell": {"a": 4.112, "c": 9.098}, "sites": [["Ce", "2g", 0, 0.5, 0.3712], ["V", "1a", 0, 0, 0], ["Cd", "1b", 0.5, 0.5, 0], ["As", "2g", 0, 0.5, 0.8147], ["O", "1c", 0.5, 0.5, 0.5], ["O", "1d", 0, 0, 0.5]], "relaxed_in": "r²SCAN", "starting_structure": "a calculated one from the Open Quantum Materials Database"}, "ground_state": {"method": "r²SCAN", "program": "our DFT code", "energy_above_hull_meV_per_atom": 65, "magnetic_order": "ferromagnetic", "kind_of_order_is_decided_in_this_method": false}, "notes_on_the_results": {"notes": ["Within 1.5 eV of the Fermi level the density of states, per eV and atom and averaged over about 0.1 eV, is highest (4.18) at the upper end of that range. Within 1.5 eV of the Fermi level it is lowest (0.025) at −1.35 eV.", "The remaining notes are on the crystal's structure and ground state.", "The magnetic order is undecided, since the lowest states are too close to rank with confidence.", "In its magnetic order, a distortion strains the crystal by up to 0.2% and shifts atoms by up to 0.03 Å, which is averaged out in the structure that is given.", "The search for the ground state has two passes, and its times and messages cover both. That descent is used where it ends clearly lower. The competing phases had no such descent, so a magnetic one may have a lower state too, which would raise the crystal against it.", "The filling of the orbitals can lower the symmetry, and so split sites and k-points that would be equivalent. The space group, polarity and names of k-points here are those of the structure with any slight distortion averaged out. To within 0.01 Å, the relaxed atoms themselves have the space group C2."]}, "run_times": {"this_property": ["Our DFT code, r²SCAN single point with density of states (8 atoms, 324 k-points, 2,048-point k-mesh for the density of states, spin-polarised): 14 min on 4 vCPUs (Intel Xeon)."]}}